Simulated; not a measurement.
{"formula": "SrAg2Br4", "space_group": "C2/m", "property": "Bader charges", "method": {"name": "r²SCAN+rVV10, with Bader's analysis of the density", "program": "our DFT code", "known_error": "In our tests on over 100 crystals, our DFT code's and VASP's mean charges of an element differed by 0.01 e in the median, and by about 0.3 e at most, in perchlorates, where our DFT code's match a calculation with all the electrons."}, "notes": ["Sites are numbered by element in the order of the structure's list, and are given only where an element's atoms differ by 0.05 e or more.", "A Bader charge is not an oxidation state: in a salt it's usually smaller, and in an alloy it also counts how the atoms share the space.", "Our own script averages the atoms' charges, and gives any maximum of the density on a bond between two like atoms of a non-metal or metalloid to those atoms.", "The remaining notes are on the crystal's structure and ground state.", "r²SCAN+rVV10 puts Cu's and Ag's filled d levels too high, so such a compound's gap is typically 1 to 2 eV too narrow, and can close."], "caution": "The crystal's structure or ground state is in some doubt; see the notes after the results.", "structure": {"cell": {"a": 12.28, "b": 4.588, "c": 7.849, "beta": 102.06}, "sites": [["Ag", "4i", 0.3781, 0, 0.4485], ["Sr", "2a", 0, 0, 0], ["Br", "4i", 0.1268, 0, 0.3795], ["Br", "4i", 0.3685, 0, 0.1096]], "relaxed_in": "r²SCAN+rVV10", "starting_structure": "a calculated one from the Alexandria database"}, "values": {"mean_charges_e": {"Ag": 0.49, "Sr": 1.6, "Br": -0.64}, "charges_of_unlike_sites_e": {"Br1": -0.59, "Br2": -0.7}, "mean_basin_volumes_Å3": {"Ag": 22.2, "Sr": 19.6, "Br": 37.4}}, "ground_state": {"method": "r²SCAN+rVV10", "program": "our DFT code", "energy_above_hull_meV_per_atom": 64, "magnetic_order": "none"}, "notes_on_the_results": {"notes": ["The remaining notes are on the crystal's structure and ground state.", "The crystal's relaxation moved far from the starting structure.", "Another structure of this formula, one from Alexandria in space group C2/m too but with its atoms arranged differently, lies 5 meV per atom below the crystal."]}, "run_times": {"this_property": ["Our DFT code, r²SCAN+rVV10 single point with Bader charges (7 atoms, 192 k-points): 32 s on 4 vCPUs (Intel Xeon)."]}}